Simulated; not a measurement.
{"formula": "SrGa4O7", "space_group": "Pmn2_1", "property": "large polarons", "method": {"name": "r²SCAN, by Fröhlich's model and Feynman's solution of it, from the band masses, the Born charges and the vibrations at Γ", "program": "dft", "known_error": "In our tests on six simple semiconductors and halides, the electrons' coupling lay within 20% of the value that follows from measurements in five (listed by Devreese, arXiv:cond-mat/0004497) and was half of it in CuCl (whose measured phonon we took from memory), and holes, edges of d or f bands and compounds of Pb, Bi or Po weren't tested."}, "notes": ["Masses are in electron masses, at the polar phonons' energy from each band edge, and α is the Fröhlich coupling. The model leaves out short-range forces, which can trap a carrier whatever its α.", "The remaining notes are on the crystal's structure and ground state.", "The gap in r²SCAN is typically 20 to 30% too narrow, by our tests."], "structure": {"cell": {"a": 13.11, "b": 5.213, "c": 4.961}, "sites": [["Sr", "2a", 0, 0.1319, 0], ["Ga", "4b", 0.1172, 0.6696, 0.4585], ["Ga", "4b", 0.2486, 0.1816, 0.4442], ["O", "2a", 0, 0.8133, 0.3396], ["O", "4b", 0.1253, 0.7394, 0.8201], ["O", "4b", 0.1277, 0.3323, 0.3628], ["O", "4b", 0.2316, 0.8429, 0.317]], "relaxed_in": "r²SCAN", "starting_structure": "a calculated one from the Alexandria database"}, "values": {"electron_frohlich_coupling": 2.78, "electron_polaron_binding_meV": 116, "electron_polaron_mass_m_e": 0.63, "hole_frohlich_coupling": null, "hole_polaron_binding_meV": null, "hole_polaron_mass_m_e": null, "mean_longitudinal_polar_phonon_meV": 40}, "ground_state": {"method": "r²SCAN", "program": "dft", "energy_above_hull_meV_per_atom": 67, "magnetic_order": "none"}, "notes_on_the_results": {"notes": ["ε∞ is 3.16 and ε₀ is 11.9, and 1/ε∞ − 1/ε₀, as a mean over directions, is 0.232. The longitudinal polar modes that screen most lie between 12 and 97 meV. One mean stands for them only roughly.", "Electrons, at Γ: the conductivity mass is 0.36, and α uses ⟨√m⟩² = 0.36. Summed over the polar modes, α is 2.78, and with a mean phonon of 40 meV the length √(ħ/2mω) is 16.3 Å. The polaron is bound by 116 meV, and its mass is 0.63.", "Holes, at Γ: their bands are flat in some direction, so they have no mass, and the model doesn't apply.", "The remaining notes are on the crystal's structure and ground state.", "Another structure of this formula, a measured one (COD 2002229) in space group C2/c, lies 63 meV per atom below the crystal."]}, "run_times": {"this_property": ["r²SCAN DFPT Γ-point phonons, permittivity and Born charges with their ground state (24 atoms, 32 k-points, further k-points of its own for the field's response): 85 s on 16 vCPUs (AMD EPYC).", "r²SCAN single point with band energies (24 atoms, 32 k-points, bands at 56 k-points): 27 s on 16 vCPUs (Intel Xeon).", "r²SCAN single point with band energies, 2 runs (24 atoms, 32 k-points, bands at 12 k-points): 17 to 22 s each on 4 vCPUs (AMD EPYC).", "Together these used 32 vCPU-minutes."]}}